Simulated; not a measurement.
{"formula": "AgBiTe2", "space_group": "R-3m", "property": "phonon-limited electrical resistivity", "method": {"name": "An attempt at harmonic phonons and their coupling to the electrons by linear response in r²SCAN, without spin–orbit coupling", "program": "dft", "known_error": "In our tests it gave 0.35 to 1.6 times the measured resistivities of 37 compounds, and typically 0.85 times."}, "notes": ["The run wasn't on the structure given, but on the one to which it relaxes again in r²SCAN without dispersion forces.", "The remaining notes are on the crystal's structure and ground state.", "r²SCAN+rVV10 puts Cu's and Ag's filled d levels too high, so such a compound's gap is typically 0.6 to 1.1 eV too narrow, and can close."], "caution": "The crystal's structure or ground state is in some doubt; see the notes after the results.", "values": {"resistivity_300K_microohm_cm": null}, "structure": {"cell": {"a": 4.382, "c": 20.952}, "sites": [["Ag", "3a", 0, 0, 0], ["Bi", "3b", 0, 0, 0.5], ["Te", "6c", 0, 0, 0.2559]], "relaxed_in": "r²SCAN+rVV10", "starting_structure": "a calculated one from the Materials Project"}, "ground_state": {"method": "r²SCAN+rVV10", "program": "dft", "energy_above_hull_meV_per_atom": 13, "magnetic_order": "none"}, "notes_on_the_results": {"notes": ["No value is given. On its mesh of k-points, and without spin–orbit coupling, r²SCAN gives it a gap of about 0.1 eV, so the linear response wasn't started. The crystal may be a semiconductor, or a semimetal whose small pockets that mesh misses.", "The remaining notes are on the crystal's structure and ground state.", "Learned potentials relaxed some other structures of this formula and put them higher, and DFT didn't calculate them, so one may still be lower."]}, "run_times": {"this_property": ["r²SCAN single point, 2 runs (4 atoms): 3 s (108 k-points) and 7 s (392 k-points) on 4 vCPUs.", "r²SCAN relaxation (4 atoms, 196 k-points, 5 steps): 22 s on 4 vCPUs (AMD EPYC 7R43).", "Together these used 2.1 vCPU-minutes."]}}